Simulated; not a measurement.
{"formula": "Zr3RhIrAuZn3", "space_group": "P-6", "property": "Mössbauer parameters", "of": {"nucleus": "193Ir"}, "method": {"name": "r²SCAN", "program": "dft", "known_error": "These runs use's own PAW data, which differ from the ground state's."}, "notes": ["Spin–orbit coupling is left out, which can move the gradients at and beside Ir and Au. In our tests it moved some heavy elements' by next to nothing, and Bi's in Bi₂Se₃ by over half."], "values": {"sites": {"Ir": {"isomer_shift_mm_per_s": 1.83, "quadrupole_splitting_mm_per_s": 5.65, "Vzz_1e21_V_per_m2": 36.6, "asymmetry": 0, "Vzz_axis": "along c"}}}, "structure": {"cell": {"a": 7.301, "c": 3.361}, "sites": [["Zr", "3j", 0.0719, 0.3349, 0], ["Rh", "1b", 0, 0, 0.5], ["Ir", "1d", "1/3", "2/3", 0.5], ["Au", "1e", "2/3", "1/3", 0], ["Zn", "3k", 0.3916, 0.332, 0.5]], "relaxed_in": "r²SCAN", "starting_structure": "a calculated one from the Open Quantum Materials Database"}, "ground_state": {"method": "r²SCAN", "program": "dft", "energy_above_hull_meV_per_atom": 12, "magnetic_order": "none"}, "notes_on_the_results": {"notes": ["The parameters are for atoms at rest. Velocities are for the γ ray of 73 keV. The splitting has the sign of eQVzz, for the ground level's tabulated quadrupole moment Q of +751 mb (Stone, IAEA, INDC(NDS)-0833, 2021).", "By Löwdin's projections in the DFT code, Ir's d orbitals hold 8.11 electrons, and dxy + dx²−y² − (dxz + dyz)/2 − dz² is +0.03, with z along the axis of Vzz. These counts move charge from anions to cations, so they compare only between sites with like neighbours, and to about 0.03 electron. A positive imbalance makes Vzz more positive, but uneven p orbitals, which aren't counted, often outweigh it.", "The isomer shift is against Ir metal, from the density at the nucleus by a straight line that is fitted to the measured shifts of 7 sites. So few sites make the known error itself unsure, and five of them are complex ions, which we calculated in salts of our own choice."]}, "run_times": {"this_property": ["r²SCAN single point with electric field gradients (9 atoms, 2,904 k-points): 7.1 min on 4 vCPUs (Intel Xeon).", "r²SCAN single point with electric field gradients on a coarser k-mesh as a check (9 atoms, 1,425 k-points): 86 s on 4 vCPUs (Intel Xeon).", "r²SCAN single point (9 atoms, 735 k-points): 33 s on 4 vCPUs (AMD EPYC).", "Together these used 36 vCPU-minutes."]}}